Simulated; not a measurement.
{"formula": "SrLaMg4Pt2", "space_group": "Amm2", "property": "plasma frequency and Fermi velocity", "method": {"name": "r²SCAN", "program": "The DFT code and BoltzTraP2 26.3.1", "known_error": "In our tests on 28 metals, its plasma frequencies missed the measured ones by 13% in the median and were mostly too high, most of all in the magnets Fe and FeSn, at 1.7 and 2.6 times the measured."}, "notes": ["BoltzTraP2 interpolated the bands from 1212 irreducible k-points. The sums over the Fermi surface are at 300 K, without spin–orbit coupling. The plasma frequency is Drude's, unscreened. All electrons are taken to have one mean free path λ, which isn't calculated. Correlations that make electrons heavier are left out."], "structure": {"cell": {"a": 8.274, "b": 4.293, "c": 10.79}, "sites": [["Sr", "2a", 0, 0, 0], ["La", "2b", 0.5, 0, 0.1159], ["Mg", "4c", 0.191, 0, 0.7184], ["Mg", "4c", 0.3064, 0, 0.3962], ["Pt", "2a", 0, 0, 0.2827], ["Pt", "2b", 0.5, 0, 0.8281]], "relaxed_in": "r²SCAN", "starting_structure": "a calculated one from the Open Quantum Materials Database"}, "values": {"plasma_frequency_eV": 3.09, "rms_fermi_velocity_1e5_m_per_s": 3.85, "resistivity_times_mean_free_path_1e-16_ohm_m2": 22.0, "lowest_plasma_frequency_eV": 2.28, "highest_plasma_frequency_eV": 3.77, "resistivity_times_mean_free_path_along_best_axis_1e-16_ohm_m2": 15.2, "resistivity_times_mean_free_path_along_worst_axis_1e-16_ohm_m2": 35.0}, "ground_state": {"method": "r²SCAN", "program": "dft", "energy_above_hull_meV_per_atom": 11, "magnetic_order": "none"}, "notes_on_the_results": {"notes": ["The plasma frequency is 3.77 eV along b, 3.05 along a and 2.28 along c, with a root mean square of 3.09. On their own k-mesh, these sums have 0.59 states per eV and atom at the Fermi level.", "The resistivity times λ is 15.2 × 10⁻¹⁶ Ω m² along b, 24.0 along a and 35.0 along c, with a harmonic mean of 22.0."]}, "run_times": {"this_property": ["r²SCAN single point with band energies (8 atoms, 240 k-points, bands at 88 k-points): 27 s on 4 vCPUs (AMD EPYC).", "r²SCAN single point with band energies, 6 runs (8 atoms, 240 k-points): from 17 s (bands at 193 k-points) to 32 s (bands at 1,212 k-points) on 16 vCPUs (AMD EPYC), summing to 2.2 min.", "BoltzTraP2, band interpolation and Boltzmann transport, 4 runs (8 atoms, 5 bands): from 4 s (88 irreducible k-points) to 11 s (1,212 irreducible k-points) on 4 vCPUs (AMD EPYC), summing to 23 s.", "Together these used 39 vCPU-minutes."]}}